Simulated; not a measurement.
{"title": "Diffusion of H through Ni₂Al₃, as an interstitial", "series": ["H in intermetallic compounds, between the sites", "Light impurities in Ni₂Al₃, between the sites"], "method": "Plane-wave PAW DFT in VASP 6.6.1, in a neutral periodic cell of the ideal crystal, of fixed size, with no spin–orbit coupling. The supercells have no spin, though PBEsol tested the guest's main structures for a moment. The learned potentials PET-MAD-S 1.6 and PET-OMat-S 1.0 proposed structures and shaped the optimiser's steps, and give none of the values. r²SCAN relaxed them with quicker settings: a coarse 2×2×2 k-mesh, a smearing of 0.2 eV, a cutoff of 400 eV, and softer PAW datasets, some with fewer semicore shells. Those also gave the guest's force constants, by central differences with the host held still. Its final energies are single points at 500 eV, with the recommended or harder datasets, on a 5×5×5 mesh in the coarse mesh's density (Harris's energy), extrapolated from a smearing of 0.1 eV to none. For those each structure was given any symmetry that it had within 0.1 Å, and stretched to those datasets' lattice, which was relaxed at 800 eV. r²SCAN+rVV10, PBEsol and RPBE gave single points at those structures on the coarse mesh, stretched to each one's own lattice (for r²SCAN+rVV10 only to first order, by the pressure), and take r²SCAN's correction for the mesh and its force constants. Each relaxed its own gases and elements.", "search": "Between them the potentials found 14 forms and tried 109 paths. r²SCAN's runs on those that could matter numbered 13 for single points, 1 for relaxations and 4 for searches for saddles. Each new saddle that converged was followed down to its ends. Twenty random cases were searched again, harder and from another seed but with the same potentials. They gave no path that was over 0.02 eV (1%) lower. The guest may push out a host atom that stays near, but the crystal has no other defect. In a real film, grain boundaries are often much faster than the lattice.", "definitions": "A migration barrier is the highest saddle of the lowest path found on which the guest can travel without end in those directions, over its lowest form. Directions are on the conventional cell's three axes. The diffusivity is a lone interstitial's, from harmonic transition-state theory for each hop found, summed over the crystal's network of them. It counts only the guest's own vibrations, and leaves out the host's, tunnelling, recrossing, expansion, melting and changes of phase. The theory fails where a barrier is under a few kT, and an error of 0.1 eV is 0.75 decades at 400 °C. The activation energy and D₀ are those of the tangent to ln D against 1/kT. The permeability is the interstitials' steady flux times a film's thickness, with 1 bar of each named gas on one side and no guest on the other. It assumes a dilute solution, surfaces in equilibrium with the gases, and that no compound of the guest forms, so under a reactive gas it's only a coefficient, to be scaled down to the guest's real activity. A relaxation volume is the defect's swelling of the crystal at a fixed shape: the rise in the cell's pressure times its volume, over the bulk modulus for an even scaling of the perfect crystal. A free crystal's can differ much where the crystal is anisotropic or its atoms shift under pressure, and a small one even in sign. The strain energy is roughly what the even swelling would release, and hasn't been taken off.", "known_errors": "The main method was set against measurements of hydrogen in compounds: 1 of its activation energies was off by 22% (0.10 eV too high). That had too few cases for a verdict. Any other quantity here is unchecked. In tests, a still finer mesh moved barriers by up to 0.04 eV (3%) in eight cases, harder datasets at 600 eV by up to 0.01 eV (1%) in six, and a self-consistent density by as much in five. The fine mesh's own correction can be 0.2 eV (about 10%), so the path that the coarse one chose may not be quite the lowest. The cell's size wasn't tested. Relaxation volumes come from the coarse mesh, and were up to 12% off for five interstitials, and probably about 20% for copper's vacancy, though one doubtful test gave 50%. A hop that seemed to lie well under the highest had only one single point, which can miss its top.", "host": {"name": "Ni₂Al₃", "structure": "Ni₂Al₃ type", "space_group": "P-3m1 (164)", "r²SCAN lattice constants, Å": [4.002, 4.001, 4.866], "r²SCAN bulk modulus, under a uniform stretch with no relaxation, GPa": 145, "supercell": "90 sites, about 12 Å or more from their images", "formation energy, eV per atom": {"r²SCAN": -0.65, "r²SCAN+rVV10": -0.64, "PBEsol": -0.62, "RPBE": -0.6}, "r²SCAN mean Bader charges, e": {"Ni": -2.64, "Al": 1.76}}, "traps": "In r²SCAN, the Al vacancy binds this guest by 0.80 eV. In r²SCAN, the Ni vacancy binds this guest by 0.32 eV. Such traps lower the effective diffusivity, but not the steady permeation by interstitials.", "values": {"migration barrier within the (0 0 1) plane, eV": {"static": {"r²SCAN": 0.63, "r²SCAN+rVV10": 0.64, "PBEsol": 0.6, "RPBE": 0.58}, "with zero-point energies": {"r²SCAN": 0.61, "r²SCAN+rVV10": 0.62, "PBEsol": 0.59, "RPBE": 0.55}}, "migration barrier in all three dimensions, eV": {"static": {"r²SCAN": 0.66, "r²SCAN+rVV10": 0.67, "PBEsol": 0.69, "RPBE": 0.59}, "with zero-point energies": {"r²SCAN": 0.63, "r²SCAN+rVV10": 0.64, "PBEsol": 0.64, "RPBE": 0.58}}, "agreement": "r²SCAN, r²SCAN+rVV10, PBEsol and RPBE put the lowest static barrier from 0.58 to 0.64 eV, a spread of 10% of r²SCAN's value.", "diffusivity in the fastest direction": {"direction, in r²SCAN at 400 °C": "All lie within 0.2 decades.", "log₁₀ D, with D in m²/s": {"100 °C": {"r²SCAN": -14.4, "r²SCAN+rVV10": -14.5, "PBEsol": -14.4, "RPBE": -13.6}, "400 °C": {"r²SCAN": -10.6, "r²SCAN+rVV10": -10.7, "PBEsol": -10.6, "RPBE": -10.2}, "800 °C": {"r²SCAN": -8.9, "r²SCAN+rVV10": -8.9, "PBEsol": -8.9, "RPBE": -8.6}}, "activation energy at 400 °C, eV": {"r²SCAN": 0.64, "r²SCAN+rVV10": 0.63, "PBEsol": 0.64, "RPBE": 0.56}, "log₁₀ D₀ at 400 °C, with D₀ in m²/s": {"r²SCAN": -5.9, "r²SCAN+rVV10": -6.0, "PBEsol": -5.9, "RPBE": -6.0}}, "diffusivity in the slowest direction": {"direction, in r²SCAN at 400 °C": "All lie within 0.2 decades.", "log₁₀ D, with D in m²/s": {"100 °C": {"r²SCAN": -14.5, "r²SCAN+rVV10": -14.7, "PBEsol": -14.5, "RPBE": -13.7}, "400 °C": {"r²SCAN": -10.7, "r²SCAN+rVV10": -10.7, "PBEsol": -10.7, "RPBE": -10.2}, "800 °C": {"r²SCAN": -8.9, "r²SCAN+rVV10": -9.0, "PBEsol": -9.0, "RPBE": -8.7}}, "activation energy at 400 °C, eV": {"r²SCAN": 0.62, "r²SCAN+rVV10": 0.65, "PBEsol": 0.61, "RPBE": 0.57}, "log₁₀ D₀ at 400 °C, with D₀ in m²/s": {"r²SCAN": -6.0, "r²SCAN+rVV10": -5.9, "PBEsol": -6.1, "RPBE": -5.9}}, "r²SCAN's diffusivity of deuterium over that of H": {"100 °C": 0.73, "400 °C": 0.74, "800 °C": 0.73}, "log₁₀ of the permeability in the fastest direction, in atoms m⁻¹ s⁻¹": {"under H₂": {"100 °C": {"r²SCAN": 5.9, "r²SCAN+rVV10": 6.3, "PBEsol": 8.1, "RPBE": 4.9}, "400 °C": {"r²SCAN": 12.0, "r²SCAN+rVV10": 12.2, "PBEsol": 13.2, "RPBE": 11.4}, "800 °C": {"r²SCAN": 14.9, "r²SCAN+rVV10": 15.0, "PBEsol": 15.6, "RPBE": 14.5}}}}, "the lowest form, in r²SCAN": {"form": "The guest lies 1.53 Å from the nearest site, which is one of Ni.", "guest's nearest atoms' distances, Å": {"Ni": [1.51], "Al": [1.91]}, "guest's Bader charge, e": -0.69, "guest's Bader volume, Å³": 6.2, "quanta of the guest's vibrations, meV": [75, 102, 217], "relaxation volume, Å³": 2.0, "strain energy of the fixed cell, eV": 0.0, "atoms around the guest (x y z from it, Å)": "Ni -0.98 0.57 1.00; Al -1.04 0.60 -1.49; Al 1.07 1.79 0.01; Al -1.01 -1.82 0.01; Al 1.03 -0.59 1.81; Ni 1.00 1.74 -2.43; Ni -1.01 -1.73 -2.43; Ni -1.00 -1.74 2.44; Ni 1.01 1.73 2.44; Ni 3.00 0.58 1.01; Ni 1.00 -2.89 1.01; Al 1.00 -0.58 -3.14; Al 3.01 0.57 -1.43; Al 1.01 -2.89 -1.43; Al 3.00 -1.73 0.01; Al -3.02 1.74 0.00"}, "the highest saddle for travel within the (0 0 1) plane, in r²SCAN": {"on a hop in which": "the guest moves 1.07 Å", "form": "The guest lies 1.43 Å from the nearest site, which is one of Al.", "guest's nearest atoms' distances, Å": {"Ni": [1.65, 1.94, 1.94], "Al": [1.73, 1.73]}, "guest's Bader charge, e": -0.7, "guest's Bader volume, Å³": 5.1, "quanta of the guest's vibrations across the path, meV": [129, 225], "relaxation volume, Å³": 3.5, "strain energy of the fixed cell, eV": 0.0, "atoms around the guest (x y z from it, Å)": "Ni 0.00 -0.99 -1.31; Al 0.00 1.45 -0.94; Al 0.00 -1.23 1.22; Ni 1.93 0.14 0.09; Ni -1.93 0.14 0.09; Al -2.00 -2.18 -0.63; Al 2.00 -2.18 -0.63; Al 2.04 0.13 -2.35; Al -2.04 0.13 -2.35; Al 1.99 0.14 2.53; Al -1.99 0.14 2.53; Al 1.97 2.45 1.08; Al -1.97 2.45 1.08; Ni 0.00 -3.35 0.10; Ni 2.03 2.47 -1.36; Ni -2.03 2.47 -1.36"}, "the highest saddle for travel in all three dimensions, in r²SCAN": {"on a hop in which": "the guest moves 1.84 Å", "form": "The guest lies 1.41 Å from the nearest site, which is one of Al.", "guest's nearest atoms' distances, Å": {"Al": [1.69, 1.69], "Ni": [2.01, 2.01]}, "guest's Bader charge, e": -0.71, "guest's Bader volume, Å³": 6.5, "quanta of the guest's vibrations across the path, meV": [63, 245], "relaxation volume, Å³": 3.2, "strain energy of the fixed cell, eV": 0.0, "atoms around the guest (x y z from it, Å)": "Al -1.44 -0.40 -0.79; Al 1.07 1.05 0.79; Ni 0.79 0.84 -1.64; Ni -1.12 -0.27 1.64; Al 0.81 -1.45 -2.44; Al 0.85 -1.42 2.44; Al 2.87 -0.30 -0.72; Al -1.18 -2.64 0.72; Ni 2.86 -0.26 1.74; Ni -1.20 -2.61 -1.74; Al -1.19 2.03 -2.42; Al -1.16 2.04 2.42; Ni -1.18 -0.28 -3.15; Ni 0.83 0.88 3.15; Al -3.21 0.91 0.72; Al 0.82 3.23 -0.72"}, "path": {"about": "These hops can be repeated without end, with any steps between forms that differ by under 0.35 Å, which are taken to have no barrier and aren't listed. Energies here are r²SCAN's with the quicker settings, which can be 0.1 eV or more off, over form A, which is the lowest. A form with no energy wasn't fully relaxed in DFT, and its shape may be a learned potential's.", "forms": {"A": {"energy, eV": 0.0, "form": "The guest lies 1.53 Å from the nearest site, which is one of Ni.", "guest's nearest atoms' distances, Å": {"Ni": [1.51], "Al": [1.91]}}, "B": {"energy, eV": null, "form": "The guest lies 1.49 Å from the nearest site, which is one of Ni.", "guest's nearest atoms' distances, Å": {"Ni": [1.53, 1.63], "Al": [1.77, 1.79]}}}, "hops": [{"from": "A", "to": "A", "top, eV": null, "note": "No saddle was shown to join these forms. The path is a learned potential's or a straight one, which DFT checked only by single points."}, {"from": "A", "to": "B", "in which": "the guest moves 1.48 Å", "top, eV": 0.53}, {"from": "B", "to": "B", "in which": "the guest moves 1.07 Å", "top, eV": 0.64}, {"from": "B", "to": "A", "in which": "the guest moves 1.48 Å", "top, eV": 0.53}]}, "run_times": ["a perfect crystal, relaxed in r²SCAN in VASP, 4 runs (1 to 5 atoms): 50 to 690 s each on 32 vCPUs (AMD EPYC).", "a perfect crystal, relaxed in PBEsol in VASP, 3 runs (1 to 5 atoms): 27 to 239 s each on 32 vCPUs (AMD EPYC, Intel Xeon).", "a perfect crystal, relaxed in RPBE in VASP, 3 runs (1 to 5 atoms): 27 to 380 s each on 32 vCPUs (AMD EPYC).", "a perfect crystal, relaxed in r²SCAN+rVV10 in VASP, 3 runs (1 to 5 atoms): 52 to 560 s each on 32 vCPUs (AMD EPYC, Intel Xeon).", "a reference gas, relaxed in r²SCAN in VASP, with its vibrations (2 atoms): 197 s on 16 vCPUs (AMD EPYC).", "a reference gas, relaxed in PBEsol in VASP, with its vibrations (2 atoms): 195 s on 16 vCPUs (AMD EPYC).", "a reference gas, relaxed in RPBE in VASP, with its vibrations (2 atoms): 90 s on 16 vCPUs (AMD EPYC).", "a reference gas, relaxed in r²SCAN+rVV10 in VASP, with its vibrations (2 atoms): 550 s on 16 vCPUs (AMD EPYC).", "single points in r²SCAN and r²SCAN+rVV10 in VASP, with Bader charges by critic2, and r²SCAN's levels on the fine mesh, 6 runs (90 to 91 atoms): 1,713 to 4,119 s each on 32 vCPUs (AMD EPYC, Intel Xeon).", "a PBEsol single point in VASP, on the coarse mesh, 6 runs (90 to 91 atoms): 277 to 749 s each on 16 vCPUs (AMD EPYC, Intel Xeon).", "a RPBE single point in VASP, on the coarse mesh, 6 runs (90 to 91 atoms): 296 to 674 s each on 16 vCPUs (AMD EPYC, Intel Xeon).", "a search for forms and paths with the learned potential PET-MAD-S 1.6, which only proposes structures (91 atoms): 614 s on 8 vCPUs (AMD EPYC).", "a search for forms and paths with the learned potential PET-OMat-S 1.0, which only proposes structures (91 atoms): 532 s on 8 vCPUs (AMD EPYC).", "the choice of the next runs, with any further paths from the learned potential PET-MAD-S 1.6, 4 runs: 2 to 3 s each on 4 vCPUs (AMD EPYC).", "a r²SCAN single point in VASP, to screen a proposed structure, 13 runs (91 atoms): 326 to 949 s each on 16 vCPUs (AMD EPYC).", "a r²SCAN relaxation in VASP, with the guest's force constants (91 atoms): 900 s on 32 vCPUs (AMD EPYC).", "a r²SCAN search for a saddle in VASP, with the guest's force constants and a descent to its ends, 4 runs (91 atoms): 1,053 to 1,927 s each on 32 vCPUs (AMD EPYC, Intel Xeon).", "PBEsol single points in VASP, with and without spin, 2 runs (91 atoms): 947 to 999 s each on 16 vCPUs (AMD EPYC)."]}